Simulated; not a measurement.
{"formula": "C10H18Cl3EuN2O5", "space_group": "P-1", "property": "effective masses", "method": {"name": "r²SCAN+rVV10 without spin–orbit coupling or phonons, as the bare bands' conductivity masses, averaged over each edge's carriers at 300 K", "program": "The DFT code and BoltzTraP2 26.3.1"}, "notes": ["A carrier's mass is the harmonic mean over directions.", "The distance to the next band is the least at one k-point, among the states within 0.1 eV of the edge.", "A density-of-states mass is that of one band with both spins which would hold as many carriers.", "Spin–orbit coupling on its heavy atoms can change the masses markedly.", "The moments are held in their order, which a real crystal may have lost at 300 K. Another order, even of nearly the same energy, can halve or double a heavy mass.", "Values are capped at 50 mₑ. A heavier mass is only rough, and the interpolation's noise can make it far too light.", "Coordinates of k are in the reciprocal axes of the conventional cell.", "The remaining notes are on the crystal's structure and ground state.", "r²SCAN puts Eu's filled 4f levels too high, which narrows the gap of a compound of divalent Eu or closes it, and its volume can be 5% too small. It also binds trivalent Eu too weakly, by about 0.6 eV for each Eu atom beyond its usual error, in our test against measurement.", "Beside the open 4f shell of trivalent Ce, Eu or Yb, the gap in r²SCAN+rVV10 usually opens at the 4f levels, and was 4 to 8 times too narrow in our tests on five oxides.", "r²SCAN+rVV10 can choose the wrong magnetic order, or give one to a crystal that really has none."], "caution": "Some of these results are doubtful; see the notes after them.", "structure": {"cell": {"a": 6.882, "b": 10.983, "c": 11.303, "alpha": 89.01, "beta": 86.8, "gamma": 74.96}, "sites": [["N", "2i", 0.1104, 0.0874, 0.1962], ["N", "2i", 0.159, 0.3199, 0.1518], ["H", "2i", 0.029, 0.4579, 0.6139], ["H", "2i", 0.0272, 0.9589, 0.3104], ["H", "2i", 0.1355, 0.7794, 0.1749], ["H", "2i", 0.1409, 0.4999, 0.2084], ["H", "2i", 0.1969, 0.9214, 0.5205], ["H", "2i", 0.25, 0.455, 0.6378], ["H", "2i", 0.2601, 0.1002, 0.5215], ["H", "2i", 0.267, 0.571, 0.0153], ["H", "2i", 0.3011, 0.9021, 0.6388], ["H", "2i", 0.288, 0.8145, 0.9716], ["H", "2i", 0.3133, 0.2029, 0.8789], ["H", "2i", 0.3221, 0.0264, 0.9201], ["H", "2i", 0.3365, 0.0383, 0.3978], ["H", "2i", 0.3556, 0.3255, 0.4662], ["H", "2i", 0.3504, 0.4199, 0.8473], ["H", "2i", 0.4069, 0.3287, 0.3298], ["H", "2i", 0.4049, 0.6758, 0.3986], ["H", "2i", 0.4444, 0.2449, 0.641], ["Eu", "2i", 0.0047, 0.7338, 0.6538], ["C", "2i", 0.0931, 0.9716, 0.2234], ["C", "2i", 0.1548, 0.8704, 0.1464], ["C", "2i", 0.1814, 0.4362, 0.1337], ["C", "2i", 0.1919, 0.1073, 0.0884], ["C", "2i", 0.2093, 0.236, 0.0623], ["C", "2i", 0.2392, 0.8901, 0.0358], ["C", "2i", 0.2514, 0.4758, 0.0263], ["C", "2i", 0.258, 0.0097, 0.0065], ["C", "2i", 0.277, 0.27, 0.951], ["C", "2i", 0.2983, 0.3912, 0.933], ["O", "2i", 0.113, 0.511, 0.6402], ["O", "2i", 0.2126, 0.0806, 0.4456], ["O", "2i", 0.23, 0.8617, 0.5855], ["O", "2i", 0.2961, 0.3292, 0.3885], ["O", "2i", 0.4517, 0.3264, 0.6069], ["Cl", "2i", 0.0827, 0.6999, 0.4081], ["Cl", "2i", 0.3368, 0.6733, 0.7869], ["Cl", "2i", 0.4118, 0.0621, 0.6922]], "relaxed_in": "r²SCAN+rVV10", "starting_structure": "a measured one from the Crystallography Open Database"}, "values": {"electron_mass_mₑ": "over 50", "electron_masses_by_direction_mₑ": {"at 3° from [011]": "over 50", "at 23° from a": "over 50", "at 5° from [1−11]": "over 50"}, "electron_density_of_states_mass_mₑ": 15, "effective_density_of_conduction_states_at_300_K_per_cm3": 1.5e+21, "conduction_bottom_at": "zone-boundary point k = (0, 0.5, 0.5)", "distance_to_the_next_conduction_band_of_its_spin_eV": 0.01, "distance_to_the_conduction_bottom_of_the_other_spin_eV": 2.95, "hole_mass_mₑ": 7.1, "hole_masses_by_direction_mₑ": {"at 3° from [110]": 3.1, "at 23° from [1−10]": 9.7, "normal to the ab plane": "over 50"}, "hole_density_of_states_mass_mₑ": 7.9, "effective_density_of_valence_states_at_300_K_per_cm3": 5.6e+20, "valence_top_at": "near k = (0.16, 0.28, −0.01)", "distance_to_the_next_valence_band_of_its_spin_eV": 0.01, "distance_to_the_valence_top_of_the_other_spin_eV": 0.01}, "ground_state": {"method": "r²SCAN+rVV10", "program": "dft", "energy_above_hull_meV_per_atom": 137, "magnetic_order": "ferromagnetic", "kind_of_order_is_decided_in_this_method": false}, "notes_on_the_results": {"notes": ["The conduction band comes within 0.02 eV of its bottom at a point near k = (0.18, 0.29, −0.35) too.", "Electrons, whose edge lies at the zone-boundary point k = (0, 0.5, 0.5): 280 mₑ at 3° from [011], 1100 at 23° from a and 2400 at 5° from [1−11], with a harmonic mean of 620. Their band comes within 0.02 eV of that edge at a point near k = (0.18, 0.29, −0.35), where the gap counts as direct. Their density-of-states mass, that of one band with both spins which would hold as many carriers as all their valleys do, is 15.2 mₑ. At the edge's own wavevector, the next band of its spin lies 0.02 eV higher. Among the states within 0.1 eV of the edge, that vertical distance falls to about 0.01 eV. The other spin's edge lies about 2.95 eV higher.", "The valence band comes within 0.02 eV of its top at a point near k = (0.18, 0.29, −0.35) too.", "Holes, whose edge lies at a point near k = (0.16, 0.28, −0.01): 3.12 mₑ at 3° from [110], 9.66 at 23° from [1−10] and 1200 normal to the ab plane, with a harmonic mean of 7.06. Their band comes within 0.02 eV of that edge at a point near k = (0.18, 0.29, −0.35), where the gap counts as direct. Their density-of-states mass, that of one band with both spins which would hold as many carriers as all their valleys do, is 7.90 mₑ. At the edge's own wavevector, the next band of its spin lies 0.24 eV lower. Among the states within 0.1 eV of the edge, that vertical distance falls to about 0.01 eV. The other spin's edge lies about 0.01 eV lower.", "The gap of these bands, 0.24 eV, is well under HSE06's, 2.05, so their edges may be other states than the real ones, or have other shapes.", "The remaining notes are on the crystal's structure and ground state.", "Its Eu has a moment of about 6 μB, which marks it as trivalent, or nearly so. The real trivalent ion has no moment in its ground state, since its orbital moment, which is left out here, cancels its spin. r²SCAN+rVV10 also puts its one empty majority-spin 4f level at or just above the Fermi level, which closes any real gap or makes it far too narrow.", "The magnetic order is undecided, since the lowest states are too close to rank with confidence."], "on_the_method": {"known_error": "We have no test on magnets or on crystals of molecules or on bands as narrow as its electrons' and holes', whose masses depend strongly on the functional, and whose real carriers often hop as small polarons."}}, "run_times": {"this_property": ["r²SCAN+rVV10 single point with band energies, 8 runs (78 atoms, 60 k-points, spin-polarised): from 1.7 min (bands at 37 k-points) to 5.3 min (bands at 160 k-points) on 16 vCPUs (Intel Xeon), summing to 33 min.", "BoltzTraP2, band interpolation and Boltzmann transport (78 atoms, 8 bands, 500 irreducible k-points): 4 s on 4 vCPUs (Intel Xeon).", "Together these used 8.8 vCPU-hours."]}}